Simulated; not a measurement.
{"formula": "Sr2Pt3InSi4", "space_group": "P-4m2", "property": "relaxed structure and formation energy", "method": {"name": "r²SCAN", "program": "our DFT code", "known_error": "On alloys and other crystals with few anions or none in our tests, it missed measured formation enthalpies by 0.05 eV per atom and volumes by 1.5% on average. Its competing phases and elements may have used any of our builds. Put on one zero, their energies agreed within 0.13 meV per atom in nine of ten, but about one magnetic run in fifty ended in another state."}, "notes": ["A learned potential took the relaxation's first steps, and DFT finished it. No distortion of lower symmetry was looked for, except any that an order of spins or orbitals brings, so the crystal may be unstable against one.", "The values with spin–orbit coupling rest on a further run, with no atom moved. All the others leave it out. In our tests on six compounds, our DFT code and VASP differed by 0.01 eV per atom on average in the coupling's effect on the formation energy.", "The hull is built from a list of measured and predicted phases of these elements, in the same method. Most of those were relaxed by a learned potential and then loosely by DFT, which in a few left the potential's cell as it was.", "In our tests the cohesive energies of 22 transition metals missed by 0.4 eV per atom on average, and a compound carries its elements' errors in proportion.", "The states at the Fermi level are averaged over about 0.1 eV.", "A label such as Pt1 counts that element's sites, in the structure's order.", "The formation energy is relative to fcc Sr (ferromagnetic in r²SCAN, unlike the real metal; the moments lower that metal by about 8 meV per Sr atom), fcc Pt, tetragonal In and diamond Si.", "Our list of phases has no other structure of this formula, so none was compared."], "values": {"formation_energy_eV_per_atom": -0.815, "energy_above_hull_meV_per_atom": 36, "cohesive_energy_eV_per_atom": 4.99, "band_gap_eV": 0.0, "states_at_fermi_level_per_eV_per_atom": 0.35, "unenhanced_sommerfeld_coefficient_mJ_per_K2_per_mol_of_atoms": 0.83, "density_g_per_cm3": 8.55, "volume_Å3_per_atom": 19.18, "magnetic_order": "none", "formation_energy_with_spin_orbit_eV_per_atom": -0.805, "band_gap_with_spin_orbit_eV": 0.0, "states_at_fermi_level_with_spin_orbit_per_eV_per_atom": 0.36, "dimensions_of_bonding": 3, "is_polar": false, "nearest_neighbours_Å": {"Pt–Si": 2.43, "In–Si": 2.66, "Sr–Si": 3.24}, "neighbours": {"Sr": "8 Si (4 at 3.24 and 4 at 3.30 Å), 6 Pt (4 at 3.31 and 2 at 3.44 Å) and 2 In at 3.44 Å", "Pt1": "4 Si at 2.66 Å, 4 In at 3.04 Å and 4 Sr at 3.44 Å", "Pt2": "5 Si (1 at 2.43 and 4 at 2.46 Å) and 4 Sr at 3.31 Å", "In": "4 Si at 2.66 Å, 4 Pt at 3.04 Å and 4 Sr at 3.44 Å", "Si1 and Si2": "4 Pt at 2.46 Å, 4 Si at 3.04 Å and 4 Sr at 3.30 Å", "Si3": "3 Pt (1 at 2.43 and 2 at 2.66 Å), 2 In at 2.66 Å and 4 Sr at 3.24 Å"}, "shortest_distances_of_other_pairs_Å": {"Pt–Pt": 3.86}, "lowest_mixture_of_other_formulas": [{"formula": "Sr2Pt3Si5", "space_group": "Ibam", "share_of_atoms": 0.6, "formation_energy_eV_per_atom": -0.847, "structure_is_from": "Alexandria"}, {"formula": "SrPt2Si2", "space_group": "C2/c", "share_of_atoms": 0.25, "formation_energy_eV_per_atom": -1.004, "structure_is_from": "our own calculations"}, {"formula": "SrIn2", "space_group": "P6_3/mmc", "share_of_atoms": 0.09, "formation_energy_eV_per_atom": -0.621, "structure_is_from": "the Materials Project"}, {"formula": "PtIn2", "space_group": "Fm-3m", "share_of_atoms": 0.06, "formation_energy_eV_per_atom": -0.608, "structure_is_from": "the Materials Project"}], "energy_above_that_mixture_meV_per_atom": 36}, "structure": {"cell": {"a": 4.303, "c": 10.362}, "sites": [["Sr", "2g", 0, 0.5, 0.259], ["Pt", "1a", 0, 0, 0], ["Pt", "2g", 0, 0.5, 0.6144], ["In", "1b", 0.5, 0.5, 0], ["Si", "1c", 0.5, 0.5, 0.5], ["Si", "1d", 0, 0, 0.5], ["Si", "2g", 0, 0.5, 0.8493]], "relaxed_in": "r²SCAN", "before_relaxation": {"source": "a calculated one from the Alexandria database", "space_group": "P-4m2", "cell": {"a": 4.323, "c": 10.436}, "sites": [["Sr", "2g", 0, 0.5, 0.2585], ["Pt", "1a", 0, 0, 0], ["Pt", "2g", 0, 0.5, 0.6138], ["In", "1b", 0.5, 0.5, 0], ["Si", "1c", 0.5, 0.5, 0.5], ["Si", "1d", 0, 0, 0.5], ["Si", "2g", 0, 0.5, 0.8482]]}}, "notes_on_the_results": {"notes": ["No lower state came from starting with parallel spins."]}, "run_times": {"relaxation_and_ground_state": ["The learned potential PET-MAD, first guess at the structure, which DFT may not use (10 atoms): 12 s on 4 vCPUs (AMD EPYC).", "Our DFT code, r²SCAN single point, 5 runs (10 atoms): from 11 s (192 k-points, light settings) to 24 s (486 k-points) on 4 vCPUs (AMD EPYC), summing to 90 s.", "Our DFT code, r²SCAN relaxation (10 atoms, 196 k-points, 5 steps): 26 s on 4 vCPUs (AMD EPYC).", "Our DFT code, r²SCAN single point with band energies (10 atoms, 256 k-points, bands at 126 k-points): 15 s on 16 vCPUs (AMD EPYC).", "Our DFT code, r²SCAN single point with density of states (10 atoms, 147 k-points, 1,176-point k-mesh for the density of states): 11 s on 16 vCPUs (AMD EPYC).", "Our DFT code, r²SCAN+SOC single point with density of states (10 atoms, 147 k-points, 1,176-point k-mesh for the density of states): 31 s on 16 vCPUs (AMD EPYC).", "Together these used 24 vCPU-minutes."]}}